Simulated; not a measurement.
{"title": "Cl* + H* → HCl(g), at the two atoms of one dimer (Ge–Cl and Ge–H) on Si₀.₇₅Ge₀.₂₅(001)-2×1, strained to the lattice of Si (−1.0%)", "sort": "recombinative desorption", "process": "epitaxy on Si₀.₇₅Ge₀.₂₅ from the vapour, or its doping, pretreatment or contamination", "equation": "Cl* + H* → HCl(g)", "surface": "Si₀.₇₅Ge₀.₂₅(001)-2×1, strained to the lattice of Si (−1.0%): rows of dimers, eight to a cell. It is clean but for the reacting site. The site is the two atoms of one dimer (Ge and Ge), of which the first bears Cl and the second H. In the equation, * marks a group on the surface.", "series": [{"series": "recombinative desorption, as the crystal changes (reaction: Cl* + H* → HCl(g); face: (001)-2×1; cover of the other sites: none; strain: that of growth on Si; at the two atoms of one dimer (Ge–Cl and Ge–H))", "what_changes": "the crystal", "here": "Si₀.₇₅Ge₀.₂₅"}, {"series": "recombinative desorption, as the site's atoms change (reaction: Cl* + H* → HCl(g); crystal: Si₀.₇₅Ge₀.₂₅; face: (001)-2×1; cover of the other sites: none; site: the two atoms of one dimer; strain: that of growth on Si)", "what_changes": "the site's atoms", "here": "at the two atoms of one dimer (Ge–Cl and Ge–H)"}, {"series": "recombinative desorption, as the reaction changes (crystal: Si₀.₇₅Ge₀.₂₅; face: (001)-2×1; cover of the other sites: none; site: the two atoms of one dimer; site's atoms: Ge and Ge; strain: that of growth on Si)", "what_changes": "the reaction", "here": "Cl* + H* → HCl(g), at the two atoms of one dimer (Ge–Cl and Ge–H)"}, {"series": "recombinative desorption, as the cover of the other sites changes (reaction: Cl* + H* → HCl(g); crystal: Si₀.₇₅Ge₀.₂₅; face: (001)-2×1; strain: that of growth on Si; at the two atoms of one dimer (Ge–Cl and Ge–H))", "what_changes": "the cover of the other sites", "here": "none"}, {"series": "recombinative desorption, as the site changes (reaction: Cl* + H* → HCl(g); crystal: Si₀.₇₅Ge₀.₂₅; face: (001)-2×1; cover of the other sites: none; site's atoms: Ge and Ge; strain: that of growth on Si)", "what_changes": "the site", "here": "at the two atoms of one dimer (Ge–Cl and Ge–H)"}], "method": {"slab": "The slab has 7 atomic layers, and was built, before its strain, at the weighted mean of the r²SCAN+rVV10 lattice constants of Si and Ge. Its atoms are in one fixed random arrangement, apart from the site's, and other arrangements would give other values. Its lowest two layers are held, as is the underside's ending of H. The top's reconstruction and cover were chosen, and weren't tested against others. For this record DFT relaxed all but the 64 held atoms of the slab's 146 (Ge₂₉Si₈₃H₃₃Cl), in a periodic cell of 15.37 by 15.37 Å at 90° (2.36 nm²) that is 25 Å high.", "dft": "Plane-wave PAW DFT in our DFT code, with a cutoff of 510 eV (around which the plane waves fade out), the single k-point (0.25, 0.25), Gaussian smearing of 0.02 eV and a dipole correction. Each gas is one molecule in a box, at the same cutoff. Structures were converged on r²SCAN+rVV10's own forces, to 0.03 eV/Å unless a doubt says otherwise, by our optimiser, in which a learned potential only chooses the next point. Each energy is then a single point with a search for lower electronic states, magnetic ones included. The values in HSE06-D3(BJ), rev-vdW-DF2 and RPBE are such single points on r²SCAN+rVV10's structures, and not those methods' own minima or saddles. RPBE has no dispersion term, so can put a state that dispersion binds, as it does a large adsorbed molecule, far too high.", "search": "Paths were searched with the potential PET-MAD (PET-MAD-S 1.6, learned from r²SCAN without spin), with D3(BJ) added. From 3 choices of reacting atoms it relaxed 189 poses with the bonds half made, tried to climb from 4 of them to saddles, and drove the bonds from 20 other starts, and found 24 paths, repeats included. One of the lowest paths was then tried in DFT. Each saddle has a negative curvature in DFT, and was followed down on both sides. A lower path, or another reaction altogether, may exist.", "zero_point_terms": "They are harmonic, from the vibrations of 8 atoms at and around the reacting bonds, with all the others held. Each is for r²SCAN+rVV10's own states, and needn't suit a method whose value is between others."}, "known_errors": ["This sort of step missed our check against measurements. Against 6 measured barriers to the desorption of H₂ from Si, Ge and diamond, and of HCl and HBr from Ge, with zero-point terms added and the lowest of our mechanisms for each, r²SCAN+rVV10 was off by 0.33 eV on average (15% of their mean size), and too high in 4. On the same structures the error was 0.34 eV (15%) in HSE06-D3(BJ), 0.43 eV (19%) in rev-vdW-DF2, 0.49 eV (21%) in RPBE. Of 8 differences over 0.3 eV between those cases, r²SCAN+rVV10 had the right sign in 8, and was off by 0.63 eV (39%) on average. Most of the references rest on desorption peaks with an assumed prefactor, and are uncertain by about 15%. The largest misses, on diamond, are each for one mechanism. ", "In 94 random steps of this kind, a second search with two to four times the tries found a path more than 0.1 eV lower, or one with no barrier, in 6, where barriers averaged 1.0 eV. Six slower ones hadn't ended, and neither search can find a mechanism that wasn't among its routes.", "On our structures, mostly of non-metals, VASP's single points repeated 133 of r²SCAN+rVV10's barriers to 0.008 eV on average (1% of their mean size), and 159 reaction energies to 0.012 eV (1%). A finer k-mesh moved such values by under 0.01 eV on average (under 1%), and by 0.17 eV at most.", "Energies are electronic ones, extrapolated to no smearing, with no zero-point, thermal or entropy terms and no spin–orbit coupling. They hold for this slab and coverage, and the slab's size wasn't varied for this case."], "reacting_bonds": {"site_and_mechanism": "the two groups join and leave", "bonds_to_form": ["Cl146–H145"], "bonds_to_break": ["Ge12–H145"], "bonds_free_to_break_or_stay": ["Ge11–Cl146"]}, "outcome": "One saddle was found on the path. The path's largest rise is from the surface before the step to the products apart.", "values": [{"quantity": "barrier", "definition": "The energy of the saddle less that of the surface before the step.", "eV": {"r²SCAN+rVV10": 1.65, "HSE06-D3(BJ)": 1.66, "rev-vdW-DF2": 1.42, "RPBE": 1.45}, "agreement": "The slab's 3 methods with dispersion span 0.24 eV, or 15% of r²SCAN+rVV10's value.", "zero_point_term_to_add_eV": {"r²SCAN+rVV10": -0.08}}, {"quantity": "reverse barrier", "definition": "The energy of the saddle less that of the path's end.", "eV": {"r²SCAN+rVV10": 0.05, "HSE06-D3(BJ)": 0.11, "rev-vdW-DF2": 0.08, "RPBE": 0.14}, "agreement": "The slab's 3 methods with dispersion span 0.06 eV.", "zero_point_term_to_add_eV": {"r²SCAN+rVV10": -0.06}}, {"quantity": "largest rise", "definition": "Each method's own largest rise from one state to a later one, between the reactants and the products, among the states that it calculated. In r²SCAN+rVV10 it's from the surface before the step to the products apart.", "eV": {"r²SCAN+rVV10": 1.94, "HSE06-D3(BJ)": 1.89, "rev-vdW-DF2": 1.61, "RPBE": 1.45}, "agreement": "The slab's 3 methods with dispersion span 0.33 eV, or 17% of r²SCAN+rVV10's value.", "zero_point_term_to_add_eV": {"r²SCAN+rVV10": -0.06}}, {"quantity": "reaction energy", "definition": "The energy of the products apart less that of the surface before the step. It's negative where the step releases energy. The surface after is the lowest of 3 relaxed forms.", "eV": {"r²SCAN+rVV10": 1.94, "HSE06-D3(BJ)": 1.89, "rev-vdW-DF2": 1.61, "RPBE": 1.28}, "agreement": "The slab's 3 methods with dispersion agree on the sign, and span 0.33 eV, or 17% of r²SCAN+rVV10's value. RPBE, without dispersion, has the same sign as r²SCAN+rVV10.", "zero_point_term_to_add_eV": {"r²SCAN+rVV10": -0.06}}, {"quantity": "reaction energy before anything leaves", "definition": "The energy of the path's end less that of the surface before the step.", "eV": {"r²SCAN+rVV10": 1.61, "HSE06-D3(BJ)": 1.55, "rev-vdW-DF2": 1.34, "RPBE": 1.3}, "agreement": "The slab's 3 methods with dispersion agree on the sign, and span 0.27 eV, or 17% of r²SCAN+rVV10's value. RPBE, without dispersion, has the same sign as r²SCAN+rVV10.", "zero_point_term_to_add_eV": {"r²SCAN+rVV10": -0.02}}, {"quantity": "desorption energy of what leaves", "definition": "The energy of the products apart less that of the path's end. It includes the surface's relaxation afterwards, and no barrier to it was searched for.", "eV": {"r²SCAN+rVV10": 0.33, "HSE06-D3(BJ)": 0.34, "rev-vdW-DF2": 0.27, "RPBE": -0.02}, "agreement": "The slab's 3 methods with dispersion agree on the sign, and span 0.07 eV, or 21% of r²SCAN+rVV10's value.", "zero_point_term_to_add_eV": {"r²SCAN+rVV10": -0.04}}], "rate_constants": {"about": "log₁₀ of rates in s⁻¹ over one saddle at one site, by harmonic transition-state theory. Each takes its method's energies, and r²SCAN+rVV10's quantum vibrations of the atoms that the zero-point terms cover, with those under 50 cm⁻¹ raised to that. The spread is that of the methods with dispersion. It isn't the whole error, since tunnelling, other paths, anharmonic motion and the other atoms' entropy are left out. None is given where a barrier is too low for the theory, or from a molecule that the method binds by under 3kT. They haven't been checked against measurements, and aren't rates of growth or etching.", "tables": [{"of": "From the surface before the step over the saddle. The products lie above this saddle, so the whole step can be far slower.", "rates": [{"celsius": 400, "log10_per_second": {"r²SCAN+rVV10": 1.2, "HSE06-D3(BJ)": 1.2, "rev-vdW-DF2": 2.9, "RPBE": 2.8}, "spread_in_decades": 1.7}, {"celsius": 600, "log10_per_second": {"r²SCAN+rVV10": 4.0, "HSE06-D3(BJ)": 3.9, "rev-vdW-DF2": 5.3, "RPBE": 5.2}, "spread_in_decades": 1.4}, {"celsius": 800, "log10_per_second": {"r²SCAN+rVV10": 5.7, "HSE06-D3(BJ)": 5.7, "rev-vdW-DF2": 6.8, "RPBE": 6.7}, "spread_in_decades": 1.1}, {"celsius": 1000, "log10_per_second": {"r²SCAN+rVV10": 6.9, "HSE06-D3(BJ)": 6.9, "rev-vdW-DF2": 7.8, "RPBE": 7.7}, "spread_in_decades": 0.9}]}, {"of": "Backwards from the path's end over the saddle. The molecule can desorb instead, so this doesn't rank gases by how readily they react.", "rates": [{"celsius": 400, "log10_per_second": {"r²SCAN+rVV10": null, "HSE06-D3(BJ)": 11.2, "rev-vdW-DF2": null, "RPBE": null}}, {"celsius": 600, "log10_per_second": {"r²SCAN+rVV10": null, "HSE06-D3(BJ)": 11.3, "rev-vdW-DF2": null, "RPBE": null}}, {"celsius": 800, "log10_per_second": {"r²SCAN+rVV10": null, "HSE06-D3(BJ)": 11.3, "rev-vdW-DF2": null, "RPBE": null}}]}]}, "notes": ["HSE06-D3(BJ)'s values are less sure, since the program warned of the surface before the step, the saddle, the path's end and the surface after the step (dispersion reference change)."], "states": {"about": "All of these are r²SCAN+rVV10's, unless a key names another method. An atom's number is its place in the cell, and a bonded neighbour is any atom within about 1.3 times the sum of the covalent radii, which at a saddle can be a mere contact. Energies count from the surface before the step, with any arriving gas far away. An imaginary wavenumber is from DFT's curvature along a direction that the optimiser's model gave, so its size is a lower limit. Stiff vibrations are the harmonic ones above 1300 cm⁻¹, of the atoms around the reacting bonds alone. Bader's charges are left out where their basins were doubtful, and on a slab with covalent bonds between like atoms, where their signs can mislead. Löwdin's are on another scale, and are too positive by the electrons that their orbitals miss, as their mean shows. A slab's gap and edges are those of the whole thin slab at its k-points, surface states and underside included, so they aren't the material's own. Those points omit Γ, so they can overstate even the slab's gap, and serve only to compare states. Where a molecule has no bound empty level, its LUMO is a state of its box. The dipole is the whole cell's, and is positive where its positive end is on top.", "in_order": [{"state": "the surface before the step", "is": "a minimum", "energy_eV": 0.0, "lengths_Å": {"Cl146–H145": 3.89, "Ge12–H145": 1.53, "Ge11–Cl146": 2.19}, "stiff_vibrations_per_cm": [2085], "bonded_neighbours_Å": {"Ge11": "Cl146 2.19, Si27 2.39, Ge23 2.43, Ge12 2.49", "Ge12": "H145 1.53, Si28 2.39, Si24 2.40, Ge11 2.49", "H145": "Ge12 1.53", "Cl146": "Ge11 2.19"}, "loewdin_charges_e": {"Ge11": 0.29, "Ge12": 0.06, "H145": 0.0, "Cl146": -0.26, "mean of all atoms": 0.04}, "gap_eV": {"r²SCAN+rVV10": 0.74, "HSE06-D3(BJ)": 1.12}, "band_edges_from_the_vacuum_eV": {"r²SCAN+rVV10": {"highest_filled": -5.46, "lowest_empty": -4.72}, "HSE06-D3(BJ)": {"highest_filled": -5.62, "lowest_empty": -4.5}}, "dipole_e_Å": -0.42}, {"state": "the path's start", "is": "a minimum", "energy_eV": 0.0, "lengths_Å": {"Cl146–H145": 3.97, "Ge12–H145": 1.53, "Ge11–Cl146": 2.19}}, {"state": "the saddle", "is": "a saddle", "energy_eV": 1.65, "lengths_Å": {"Cl146–H145": 1.45, "Ge12–H145": 2.02, "Ge11–Cl146": 2.57}, "angles_deg": {"Ge12–H145–Cl146": 143, "Ge11–Cl146–H145": 71}, "imaginary_wavenumber_per_cm": 213, "bonded_neighbours_Å": {"Ge11": "Si27 2.37, Ge23 2.42, Ge12 2.52, Cl146 2.57", "Ge12": "Si28 2.43, Si24 2.43, Ge11 2.52", "H145": "Cl146 1.45", "Cl146": "H145 1.45, Ge11 2.57"}, "loewdin_charges_e": {"Ge11": 0.23, "Ge12": -0.19, "H145": 0.19, "Cl146": -0.11, "mean of all atoms": 0.04}, "gap_eV": {"r²SCAN+rVV10": 0.74, "HSE06-D3(BJ)": 1.12}, "dipole_e_Å": -0.24}, {"state": "the path's end", "is": "a minimum", "energy_eV": 1.61, "lengths_Å": {"Cl146–H145": 1.29, "Ge12–H145": 2.97, "Ge11–Cl146": 2.82}, "stiff_vibrations_per_cm": [2792], "bonded_neighbours_Å": {"Ge11": "Si27 2.37, Ge23 2.42, Ge12 2.52", "Ge12": "Si28 2.46, Si24 2.46, Ge11 2.52", "H145": "Cl146 1.29", "Cl146": "H145 1.29"}, "loewdin_charges_e": {"Ge11": 0.2, "Ge12": -0.21, "H145": 0.28, "Cl146": -0.06, "mean of all atoms": 0.04}, "gap_eV": {"r²SCAN+rVV10": 0.73, "HSE06-D3(BJ)": 1.11}, "dipole_e_Å": -0.05}, {"state": "the surface after the step", "is": "a minimum", "bonded_neighbours_Å": {"Ge11": "Si27 2.37, Ge23 2.41, Ge12 2.50", "Ge12": "Si28 2.46, Si24 2.47, Ge11 2.50"}, "loewdin_charges_e": {"Ge11": 0.2, "Ge12": -0.13, "mean of all atoms": 0.04}, "gap_eV": {"r²SCAN+rVV10": 0.71, "HSE06-D3(BJ)": 1.09}, "band_edges_from_the_vacuum_eV": {"r²SCAN+rVV10": {"highest_filled": -5.32, "lowest_empty": -4.61}, "HSE06-D3(BJ)": {"highest_filled": -5.47, "lowest_empty": -4.38}}, "dipole_e_Å": -0.24}, {"state": "the leaving gas", "is": "a molecule of HCl", "lengths_Å": {"Cl146–H145": 1.28}, "stiff_vibrations_per_cm": [2972], "bonded_neighbours_Å": {"H145": "Cl146 1.28", "Cl146": "H145 1.28"}, "loewdin_charges_e": {"H145": 0.28, "Cl146": -0.19, "mean of all atoms": 0.05}, "homo_lumo_gap_eV": {"r²SCAN+rVV10": 7.77, "HSE06-D3(BJ)": 8.29}}]}, "structures": {"about": "Positions in Å of the reacting groups and the atoms that hold them, with the vacuum along +z. The slab is periodic in its plane, so two bonded atoms may be printed a cell apart. The minima and saddles are r²SCAN+rVV10's.", "the path's start": "Ge11 8.34 7.74 15.13; Ge12 10.83 7.69 15.21; Ge23 7.80 5.66 13.99; Si24 11.44 5.76 13.92; Si27 7.84 9.75 13.95; Si28 11.45 9.59 13.90; H145 11.46 7.70 16.61; Cl146 7.53 7.76 17.16", "the saddle": "Ge11 8.54 7.73 14.89; Ge12 10.99 7.69 15.44; Ge23 7.77 5.62 14.00; Si24 11.46 5.82 13.96; Si27 7.82 9.79 13.94; Si28 11.46 9.54 13.94; H145 9.78 7.74 17.05; Cl146 8.39 7.79 17.45", "the path's end": "Ge11 8.62 7.74 14.86; Ge12 11.04 7.69 15.57; Ge23 7.78 5.64 13.99; Si24 11.44 5.85 13.98; Si27 7.83 9.77 13.94; Si28 11.45 9.50 13.96; H145 9.03 7.79 17.74; Cl146 7.75 7.80 17.54"}, "run_times": ["relaxations with the learned potential PET-MAD and D3(BJ) (146 atoms): 54 s on 8 vCPUs (AMD EPYC).", "r²SCAN+rVV10 relaxation in our DFT code, with the learned potential PET-MAD choosing the steps, 6 runs (144 to 146 atoms): 71 to 172 s each on 16 vCPUs (AMD EPYC, Intel Xeon).", "r²SCAN+rVV10 single point in our DFT code, with a search for lower electronic states, 10 runs (144 to 146 atoms): 257 to 1,162 s each on 16 vCPUs (AMD EPYC, Intel Xeon).", "search for the step's paths with the learned potential PET-MAD and D3(BJ) (146 atoms): 3,787 s on 16 vCPUs (AMD EPYC).", "r²SCAN+rVV10 search for saddles and their ends in our DFT code, with the learned potential PET-MAD choosing the steps (146 atoms): 1,284 s on 16 vCPUs (AMD EPYC).", "r²SCAN+rVV10 relaxation of a molecule in our DFT code, with the learned potential PET-MAD choosing the steps (2 atoms): 25 s on 8 vCPUs (AMD EPYC).", "r²SCAN+rVV10 single point of a molecule in our DFT code, with a search for lower electronic states (2 atoms): 21 s on 8 vCPUs (AMD EPYC).", "rev-vdW-DF2 single point of a molecule in our DFT code, with a search for lower electronic states (2 atoms): 21 s on 8 vCPUs (AMD EPYC).", "RPBE single point of a molecule in our DFT code, with a search for lower electronic states (2 atoms): 9 s on 8 vCPUs (Intel Xeon).", "HSE06-D3(BJ) single point of a molecule in our DFT code, with a search for lower electronic states (2 atoms): 15 s on 8 vCPUs (Intel Xeon).", "rev-vdW-DF2 single point in our DFT code, with a search for lower electronic states (146 atoms): 149 s on 16 vCPUs (AMD EPYC).", "RPBE single point in our DFT code, with a search for lower electronic states (146 atoms): 106 s on 16 vCPUs (AMD EPYC).", "HSE06-D3(BJ) single point in our DFT code, with a search for lower electronic states (146 atoms): 25 s on one H200.", "rev-vdW-DF2 single points on 3 structures in our DFT code, with a search for lower electronic states (146 atoms): 329 s on 16 vCPUs (AMD EPYC).", "RPBE single points on 3 structures in our DFT code, with a search for lower electronic states (146 atoms): 288 s on 16 vCPUs (Intel Xeon).", "HSE06-D3(BJ) single points on 3 structures in our DFT code, with a search for lower electronic states (146 atoms): 92 s on one H200.", "r²SCAN+rVV10 force constants by finite differences in our DFT code, 4 runs (144 to 146 atoms): 914 to 979 s each on 16 vCPUs (AMD EPYC).", "r²SCAN+rVV10 force constants by finite differences in our DFT code (2 atoms): 44 s on 8 vCPUs (AMD EPYC)."]}